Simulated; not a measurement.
{"formula": "CoSi", "space_group": "P2_13", "property": "thermal expansion", "method": {"name": "the quasi-harmonic approximation to first order (Grüneisen's relation), by finite displacements in r²SCAN", "program": "The DFT code for the forces and stresses, with our own scripts for the phonons and their sums", "known_error": "In our test of r²SCAN on 24 metals, mostly elements, the mean coefficient near 300 K was typically 10% from the measured one, and nine in ten were within 27%."}, "notes": ["The phonons are frozen waves at 2 special wavevectors, in supercells of up to 16 atoms, with the crystal pulled and pushed by up to 0.8%.", "The modes and the stiffness are kept as at 0 K, so above 300 K a real crystal's coefficient usually rises further than these do.", "The full quasi-harmonic approximation, which lets the crystal soften as it swells, is no surer than the first order. Here it takes each frequency as a straight line in the strain, which raised its value by 1 to 8% in our test on seven cubic crystals.", "In our test, a finer set of wavevectors typically moved the Grüneisen parameter of a group of modes by under 0.1, but by up to 0.4, and its mean frequency by up to 6%.", "Left out are defects, melting and other changes of phase, and any anharmonicity beyond the modes' shift with strain.", "The electrons are smeared by 0.25 eV, which weakens any anomaly that comes from the Fermi surface.", "A mean coefficient is over the directions, and at one temperature unless a range is named. The bulk moduli are Reuss's bound. Those at 0 and 300 K are the static lattice's at those temperatures' volumes, so they have only the softening that comes from swelling. The modes are grouped by frequency, and their Grüneisen parameters are weighted by heat capacity. Those, the thermal pressures and any compliances are at the volume of 0 K with zero-point motion, and the mean coefficient is the thermal pressure over three times the modulus there."], "caution": "The crystal's structure or ground state is in some doubt; see the notes after the results.", "values": {"mean_linear_expansion_at_300_K_1e-6_per_K": 8.7, "mean_linear_expansion_by_temperature_1e-6_per_K": {"100 K": 3.4, "200 K": 7.2, "300 K": 8.7, "400 K": 9.3, "500 K": 9.7, "700 K": 10.0, "1000 K": 10.3, "1300 K": 10.4}, "mean_linear_expansion_from_300_to_1000_K_1e-6_per_K": 9.8, "fully_quasi_harmonic_expansion_at_300_K_1e-6_per_K": 9.0, "electrons_part_of_expansion_1e-6_per_K": 0.1, "mean_gruneisen_parameter_at_300_K": 1.86, "mean_frequency_by_third_of_the_modes_cm-1": {"lowest": 187, "middle": 282, "highest": 397}, "gruneisen_parameter_by_third_of_the_modes": {"lowest": 1.9, "middle": 1.8, "highest": 1.8}, "part_of_mean_expansion_by_third_of_the_modes_1e-6_per_K": {"lowest": 3.3, "middle": 2.8, "highest": 2.4}, "thermal_pressure_at_300_K_MPa_per_K": 6.2, "zero_point_swelling_percent_of_volume": 0.62, "volume_at_300_K_Å3_per_atom": 10.64, "density_at_300_K_g_per_cm3": 6.79, "static_bulk_modulus_GPa": 245, "bulk_modulus_at_0_K_GPa": 239, "bulk_modulus_at_300_K_GPa": 234, "heat_capacity_at_constant_pressure_at_300_K_J_per_K_mol_atoms": 21.6, "specific_heat_at_300_K_J_per_g_K": 0.496, "electrons_part_of_heat_capacity_J_per_K_mol_atoms": 0.2}, "measured": ["The measured bulk modulus is 207 GPa (quoted by Pshenay-Severin and Burkov, Materials, 2019).", "The measured linear thermal expansion is 9.8 × 10⁻⁶/K, at 300 K, by dilatometry (quoted by Sk and Pandey, arXiv:2112.11048, 2021).", "Measured: density 6.5 g/cm³ (B20).", "Measured: density 6.56 g/cm³ (300 K).", "Measured: heat capacity 10.6 cal/(mol K) (293 K).", "Measured: linear thermal expansion coefficient 9.8 10⁻⁶/K (300 K, dilatometry).", "Measured: linear thermal expansion coefficient 10.6 10⁻⁶/K (300 to 1073 K).", "Measured: linear thermal expansion coefficient 11.1 10⁻⁶/K (293 to 1073 K)."], "structure": {"cell": {"a": 4.383}, "sites": [["Co", "4a", 0.1043, 0.1043, 0.1043], ["Si", "4a", 0.4065, 0.4065, 0.4065]], "relaxed_in": "r²SCAN", "starting_structure": "a measured one from the Crystallography Open Database"}, "ground_state": {"method": "r²SCAN", "program": "dft", "energy_above_hull_meV_per_atom": 0, "magnetic_order": "none"}, "notes_on_the_results": {"notes": ["The wavevectors were chosen by the learned potentials PET-OMAD and PET-MAD, which give 9.0 and 9.4 × 10⁻⁶/K for the mean coefficient, on structures that the potentials relaxed and DFT didn't. In our tests such a set typically missed a denser one's mean coefficient by 1%, and one time in ten by 4%.", "No mode at these wavevectors has a negative Grüneisen parameter.", "In DFT the crystal passes our test of stability at the wavevectors that give these numbers, near the volume that zero-point motion gives it. It is stable throughout the zone in the learned potentials PET-OMAD, PET-MAD and PET-OMat, on structures that the potentials relaxed and DFT didn't.", "A separate calculation of its harmonic spectrum, by frozen waves, found no imaginary mode at its own wavevectors.", "The remaining notes are on the crystal's structure and ground state.", "Learned potentials relaxed some other structures of this formula and put them higher, and DFT didn't calculate them, so one may still be lower."]}, "run_times": {"this_property": ["The learned potential PET-OMAD, relaxation, and quasi-harmonic phonons in supercells (8-atom unit cell): 50 s on 4 vCPUs (Intel Xeon).", "The learned potential PET-MAD, relaxation, and quasi-harmonic phonons in supercells (8-atom unit cell): 91 s on 4 vCPUs (Intel Xeon).", "The learned potential PET-OMat, relaxation, and quasi-harmonic phonons in supercells (8-atom unit cell): 44 s on 4 vCPUs (Intel Xeon).", "r²SCAN single point, 10 runs (8 atoms, 1,024 k-points): 7 to 23 s each on 4 vCPUs, summing to 1.7 min.", "r²SCAN single point, 24 runs (16 atoms, 160 k-points): 12 to 49 s each on 16 vCPUs (AMD EPYC), summing to 7.9 min.", "Together these used 2.4 vCPU-hours."]}}